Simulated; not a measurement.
{"case": "O in place of As at the interface of In₀.₂₅Ga₀.₇₅As on GaAs(001)", "method": "The results below are calculated by density functional theory, and not measured. Each follows the name of its functional. The learned potential PET-MAD relaxed 72 starting structures. From its lowest, undistorted sites and displacements of the best, r²SCAN in our DFT code (PAW, 500 eV, Gaussian smearing of 0.1 eV) relaxed 27 to 0.02 eV/Å on a shifted 3×3 k-mesh, and gave the listed sites' values on 7×7. The cell keeps the clean superlattice's size. HSE06, also in our DFT code, ran on the whole cell at r²SCAN's structures. Its value is its difference from r²SCAN on 2×2, added to r²SCAN's. Taking that on 2×2 with another shift instead moves the energies and shifts that are given by up to 0.01 eV. Band edges are the bulk crystal's in the same functional, placed in the cell by the potential at its atoms. For the lower density, only each region's lowest site, and any undistorted rival of a distorted one, were relaxed again by r²SCAN in a wider cell, with spin where they had it and values on 4×4. The meshes leave a change of under about 0.03 eV between the densities unresolved. A site has spin only where a moment is given. Nothing has spin–orbit coupling.", "check_against_measurements": "Eight partition energies, of B, P and As between Si or Ge and SiGe and of Be and Zn at junctions on GaAs and InP, were compared with values worked out from measured concentrations, after scaling to the measured alloy where that differed. r²SCAN had the preferred side right in all eight and missed them by 0.05 eV (root mean square), and HSE06 by 0.07 eV, against 0.12 eV for guessing no preference. Arsenic was tested only against Ge, and the values on Si are means over two ordered alloys, of which that with 25% Ge gave P no preference. No measurement tested the segregation energies to the interface itself, the shifts, the offsets, any interstitial, any other dopant or host, or any other sort of junction.", "numerical_checks": "In 13 cases at such junctions, r²SCAN single points in VASP came within 0.02 eV of our DFT code's for one segregation energy each and any shift, and a finer k-mesh moved those by up to 0.02 eV. A longer search found no lower site for that energy. In eight more, with Li, Na, Cu, Br, Tl, Pb, Sc and Cd, r²SCAN in VASP came within 0.03 eV.", "limits": "This is one ordered interface at 0 K, with one dopant atom in each cell. It has no steps, dislocations, vacancies, clusters or second phases, which can dominate a real sample, and nothing tests whether so much of the dopant would dissolve.", "interface": "Calculated figures here are r²SCAN's, unless another method is named. The cell is a coherent (001) superlattice of 28 Å of GaAs and 29 Å of In₀.₂₅Ga₀.₇₅As, in the zinc-blende structure, at r²SCAN's lattice constant of GaAs (a = 5.667 Å). The In₀.₂₅Ga₀.₇₅As is compressed by 2.0% in the plane. The In₀.₂₅Ga₀.₇₅As is an ordered stand-in for the random alloy, in which every As has one In and three Ga neighbours. Its cation planes are alternately half In and pure Ga, and the boundary is taken at the plane of Ga before the first with In. The atoms and the period were relaxed in r²SCAN from the ideal lattice's sites. No intermixed or stepped interface was tried, and there are no dislocations.", "definitions": "The segregation energy is that of the cell with O on the lowest site found at the interface, less that with it on the lowest found in one side's interior, both in place of As. It is negative where the dopant prefers the interface, which reaches from about 4.5 Å under the boundary to 3.7 Å over it. The boundary is the height at which GaAs, below, meets In₀.₂₅Ga₀.₇₅As. The energies in sites count from that lowest site at the interface. Every cell is neutral and has one dopant, so in an interior too the dopants form a sheet. Its carriers can pass to the other side, 1 to 2 nm away, so that reference isn't a bulk crystal's at a set Fermi level. The shift is the rise that the dopant gives to the bands of In₀.₂₅Ga₀.₇₅As against those of GaAs, from the electrostatic potential at each side's deep atoms, followed along its slope to the boundary. Only one of the cell's two interfaces is doped. An offset is the edge of In₀.₂₅Ga₀.₇₅As less that of GaAs. It wasn't tried in place of Ga or In or as an interstitial, where it may lie lower.", "warnings": ["Some of these results are doubtful; see the notes after them."], "dopant_density_in_1e14_per_cm2": 1.56, "segregation_energy_eV": {"from the interior of GaAs": {"r2SCAN": -0.32, "HSE06": -0.28}, "from the interior of In₀.₂₅Ga₀.₇₅As": {"r2SCAN": 0.05, "HSE06": 0.04}}, "band_offset_shift_eV": {"r2SCAN": null, "HSE06": null}, "lowest_site_at_the_interface": {"relaxed_in": "r2SCAN", "place": "the first atomic layer of In₀.₂₅Ga₀.₇₅As", "sort": "in place of As", "height_over_the_boundary_A": 1.6, "neighbours": "2 Ga at 1.97 to 1.98 Å and 1 In at 2.25 Å", "replaces_atom": 81, "moved_off_that_site_A": 0.4}, "partition_energy_eV": {"inside In₀.₂₅Ga₀.₇₅As less inside GaAs": {"r2SCAN": -0.36, "HSE06": -0.32}}, "band_offsets_eV": {"r2SCAN": {"clean": {"valence": 0.11, "conduction": -0.23}}, "HSE06": {"clean": {"valence": 0.12, "conduction": -0.24}}}, "at_a_lower_density_in_r2SCAN": {"dopant_density_in_1e14_per_cm2": 0.78, "segregation_energy_eV": {"from the interior of GaAs": -0.43, "from the interior of In₀.₂₅Ga₀.₇₅As": 0.07}, "band_offset_shift_eV": null, "neighbours_at_the_interface": "2 Ga at 1.94 Å and 1 In at 2.24 Å"}, "sites": [{"relaxed_in": "r2SCAN", "place": "the interior of GaAs", "sort": "in place of As", "height_over_the_boundary_A": -15.8, "neighbours": "3 Ga at 1.99 to 2.04 Å", "replaces_atom": 33, "counts_as_the_interface": false, "energy_eV": {"r2SCAN": 0.32, "HSE06": 0.28}}, {"relaxed_in": "r2SCAN", "place": "the interior of GaAs", "sort": "in place of As", "height_over_the_boundary_A": -15.4, "neighbours": "3 Ga at 1.99 to 2.04 Å", "replaces_atom": 33, "counts_as_the_interface": false, "energy_eV": {"r2SCAN": 0.32}}, {"relaxed_in": "r2SCAN", "place": "the eighth atomic layer of GaAs", "sort": "in place of As", "height_over_the_boundary_A": -10.1, "neighbours": "3 Ga at 1.99 to 2.05 Å", "replaces_atom": 49, "counts_as_the_interface": false, "energy_eV": {"r2SCAN": 0.32}}, {"relaxed_in": "r2SCAN", "place": "the fourth atomic layer of GaAs", "sort": "in place of As", "height_over_the_boundary_A": -4.5, "neighbours": "3 Ga at 1.99 to 2.04 Å", "replaces_atom": 65, "moved_off_that_site_A": 0.4, "counts_as_the_interface": true, "energy_eV": {"r2SCAN": 0.29}, "band_offset_shift_eV": {"r2SCAN": null}}, {"relaxed_in": "r2SCAN", "place": "the second atomic layer of GaAs", "sort": "in place of As", "height_over_the_boundary_A": -1.2, "neighbours": "3 Ga at 1.98 to 2.03 Å", "replaces_atom": 73, "moved_off_that_site_A": 0.4, "counts_as_the_interface": true, "energy_eV": {"r2SCAN": 0.26}, "band_offset_shift_eV": {"r2SCAN": null}}, {"relaxed_in": "r2SCAN", "place": "the first atomic layer of In₀.₂₅Ga₀.₇₅As", "sort": "in place of As", "height_over_the_boundary_A": 1.0, "neighbours": "2 Ga at 1.97 Å and 1 In at 2.22 Å", "replaces_atom": 81, "moved_off_that_site_A": 0.5, "counts_as_the_interface": true, "energy_eV": {"r2SCAN": 0.01}, "band_offset_shift_eV": {"r2SCAN": null}}, {"relaxed_in": "r2SCAN", "place": "the first atomic layer of In₀.₂₅Ga₀.₇₅As", "sort": "in place of As", "height_over_the_boundary_A": 1.4, "neighbours": "3 Ga at 2.10 to 2.16 Å and 1 In at 2.34 Å", "replaces_atom": 81, "counts_as_the_interface": true, "energy_eV": {"r2SCAN": 0.0, "HSE06": 0.01}, "band_offset_shift_eV": {"r2SCAN": null, "HSE06": null}}, {"relaxed_in": "r2SCAN", "place": "the first atomic layer of In₀.₂₅Ga₀.₇₅As", "sort": "in place of As", "height_over_the_boundary_A": 1.6, "neighbours": "2 Ga at 1.97 to 1.98 Å and 1 In at 2.25 Å", "replaces_atom": 81, "moved_off_that_site_A": 0.4, "counts_as_the_interface": true, "energy_eV": {"r2SCAN": 0.0, "HSE06": 0.0}, "band_offset_shift_eV": {"r2SCAN": null, "HSE06": null}}, {"relaxed_in": "r2SCAN", "place": "the interior of In₀.₂₅Ga₀.₇₅As", "sort": "in place of As", "height_over_the_boundary_A": 12.7, "neighbours": "2 Ga at 1.97 Å and 1 In at 2.21 Å", "replaces_atom": 113, "moved_off_that_site_A": 0.6, "counts_as_the_interface": false, "energy_eV": {"r2SCAN": -0.05, "HSE06": -0.04}}, {"relaxed_in": "r2SCAN", "place": "the interior of In₀.₂₅Ga₀.₇₅As", "sort": "in place of As", "height_over_the_boundary_A": 13.2, "neighbours": "3 Ga at 2.09 to 2.18 Å and 1 In at 2.32 Å", "replaces_atom": 113, "counts_as_the_interface": false, "energy_eV": {"r2SCAN": -0.02}}, {"relaxed_in": "r2SCAN", "place": "the interior of In₀.₂₅Ga₀.₇₅As", "sort": "in place of As", "height_over_the_boundary_A": 13.4, "neighbours": "2 Ga at 1.97 Å and 1 In at 2.24 Å", "replaces_atom": 113, "moved_off_that_site_A": 0.5, "counts_as_the_interface": false, "energy_eV": {"r2SCAN": -0.04}}], "change_in_an_electrons_potential_energy": {"about": "In r²SCAN, with the dopant on that lowest site: the median over the other atoms in slices of 4 Å, against the deep atoms of GaAs.", "height_over_the_boundary_A": [-26, -22, -18, -14, -10, -6, -2, 1, 6, 10, 14, 18, 22, 26, 29], "eV": [0.01, 0.01, 0.0, 0.0, -0.01, -0.02, -0.04, -0.01, 0.03, 0.03, 0.03, 0.03, 0.02, 0.02, 0.02]}, "why_null": ["For r²SCAN's shift, HSE06's shift, the lower density's shift and a shift in sites: the doped cell has a partly filled band or bent bands, so that the shift depends on where it's read."], "structures": {"about": "Cartesian positions in Å, both relaxed in r²SCAN. The doped one has the lowest site at the interface, and began from PET-MAD's relaxed structure. Atoms count from 1.", "cell": [[8.0147, 0.0, 0.0], [0.0, 8.0147, 0.0], [0.0, 0.0, 57.7388]], "boundary_z": 27.62, "clean": ["As 4.007 2.028 0.699", "As -0.001 6.035 0.699", "As 4.007 5.987 0.699", "As -0.001 1.980 0.699", "Ga -0.001 0.000 2.137", "Ga 4.007 4.008 2.137", "Ga 4.007 0.000 2.095", "Ga -0.001 4.007 2.095", "As 2.012 0.000 3.533", "As 6.020 4.007 3.533", "As 6.001 0.000 3.533", "As 1.994 4.007 3.533", "Ga 2.003 2.004 4.950", "Ga 6.010 6.011 4.950", "Ga 2.003 6.011 4.950", "Ga 6.011 2.004 4.950", "As 4.007 2.006 6.367", "As 0.000 6.014 6.367", "As 4.007 6.008 6.367", "As 0.000 2.001 6.367", "Ga 0.000 0.000 7.786", "Ga 4.007 4.007 7.786", "Ga 4.007 0.000 7.781", "Ga -0.001 4.007 7.781", "As 2.004 0.000 9.200", "As 6.011 4.007 9.201", "As 6.010 0.000 9.201", "As 2.002 4.007 9.201", "Ga 2.003 2.003 10.618", "Ga 6.010 6.011 10.617", "Ga 2.003 6.011 10.617", "Ga 6.011 2.004 10.618", "As 4.007 2.003 12.034", "As 0.000 6.011 12.034", "As 4.007 6.010 12.034", "As 0.000 2.003 12.034", "Ga 0.000 0.000 13.451", "Ga 4.007 4.007 13.451", "Ga 4.007 -0.001 13.451", "Ga 0.000 4.007 13.451", "As 2.003 -0.001 14.868", "As 6.010 4.007 14.868", "As 6.011 0.000 14.868", "As 2.004 4.007 14.868", "Ga 2.003 2.003 16.285", "Ga 6.011 6.011 16.285", "Ga 2.003 6.010 16.285", "Ga 6.011 2.003 16.285", "As 4.007 2.002 17.702", "As 0.000 6.009 17.702", "As 4.007 6.011 17.702", "As 0.000 2.004 17.702", "Ga 0.000 -0.001 19.116", "Ga 4.007 4.007 19.117", "Ga 4.007 -0.001 19.121", "Ga 0.000 4.006 19.121", "As 2.001 -0.001 20.536", "As 6.008 4.007 20.536", "As 6.013 -0.001 20.536", "As 2.006 4.006 20.536", "Ga 2.003 2.003 21.953", "Ga 6.011 6.010 21.953", "Ga 2.003 6.010 21.952", "Ga 6.010 2.003 21.953", "As 4.007 1.994 23.369", "As -0.001 6.001 23.369", "As 4.007 6.020 23.369", "As -0.001 2.012 23.369", "Ga -0.001 -0.001 24.765", "Ga 4.007 4.007 24.765", "Ga 4.006 0.000 24.808", "Ga -0.001 4.007 24.808", "As 1.979 0.000 26.203", "As 5.986 4.007 26.203", "As 6.034 -0.001 26.203", "As 2.027 4.007 26.203", "Ga 2.003 2.003 27.622", "Ga 6.010 6.011 27.622", "Ga 2.002 6.011 27.622", "Ga 6.010 2.003 27.622", "As 4.006 1.900 29.031", "As -0.001 5.907 29.031", "As 4.006 6.116 29.031", "As -0.001 2.108 29.031", "In -0.002 0.000 30.529", "In 4.005 4.008 30.529", "Ga 4.006 0.001 30.583", "Ga -0.002 4.008 30.583", "As 2.067 0.001 32.084", "As 6.074 4.008 32.084", "As 5.945 0.001 32.084", "As 1.937 4.008 32.084", "Ga 2.002 2.005 33.498", "Ga 6.009 6.012 33.498", "Ga 2.002 6.012 33.497", "Ga 6.009 2.004 33.498", "As 4.006 1.923 34.911", "As -0.002 5.930 34.911", "As 4.005 6.093 34.911", "As -0.002 2.086 34.911", "In -0.001 0.001 36.434", "In 4.006 4.009 36.435", "Ga 4.006 0.001 36.441", "Ga -0.002 4.008 36.442", "As 2.079 0.001 37.966", "As 6.086 4.008 37.966", "As 5.934 0.001 37.965", "As 1.926 4.008 37.966", "Ga 2.003 2.005 39.379", "Ga 6.010 6.012 39.380", "Ga 2.002 6.012 39.379", "Ga 6.010 2.004 39.379", "As 4.006 1.927 40.793", "As -0.001 5.934 40.793", "As 4.006 6.090 40.793", "As -0.001 2.083 40.793", "In 0.000 0.001 42.320", "In 4.008 4.008 42.320", "Ga 4.007 0.001 42.320", "Ga 0.000 4.008 42.320", "As 2.081 0.001 43.848", "As 6.089 4.008 43.848", "As 5.933 0.001 43.847", "As 1.925 4.008 43.847", "Ga 2.003 2.005 45.261", "Ga 6.011 6.012 45.262", "Ga 2.003 6.012 45.261", "Ga 6.010 2.004 45.261", "As 4.007 1.928 46.675", "As 0.000 5.936 46.675", "As 4.007 6.088 46.675", "As 0.000 2.080 46.675", "In 0.000 0.001 48.206", "In 4.008 4.008 48.207", "Ga 4.007 0.001 48.199", "Ga 0.000 4.008 48.199", "As 2.085 0.001 49.730", "As 6.093 4.008 49.730", "As 5.930 0.000 49.729", "As 1.923 4.008 49.730", "Ga 2.004 2.004 51.143", "Ga 6.011 6.012 51.143", "Ga 2.004 6.011 51.143", "Ga 6.011 2.004 51.143", "As 4.007 1.939 52.557", "As 0.000 5.947 52.557", "As 4.007 6.076 52.557", "As 0.000 2.068 52.557", "In 0.000 0.000 54.111", "In 4.007 4.007 54.112", "Ga 4.007 0.000 54.058", "Ga 0.000 4.007 54.058", "As 2.108 0.000 55.610", "As 6.115 4.007 55.610", "As 5.906 0.000 55.609", "As 1.899 4.008 55.610", "Ga 2.003 2.004 57.019", "Ga 6.011 6.011 57.019", "Ga 2.003 6.011 57.019", "Ga 6.010 2.004 57.019"], "doped": ["As 4.010 2.030 0.694", "As 0.002 6.037 0.694", "As 4.010 5.990 0.694", "As 0.002 1.983 0.694", "Ga 0.007 0.003 2.137", "Ga 4.014 4.010 2.137", "Ga 4.014 0.003 2.094", "Ga 0.007 4.010 2.094", "As 2.021 0.004 3.538", "As 6.028 4.011 3.538", "As 6.010 0.004 3.538", "As 2.002 4.011 3.538", "Ga 2.016 2.007 4.959", "Ga 6.023 6.015 4.959", "Ga 2.016 6.015 4.959", "Ga 6.023 2.007 4.959", "As 4.021 2.011 6.381", "As 0.013 6.018 6.381", "As 4.021 6.013 6.381", "As 0.013 2.005 6.381", "Ga 0.017 0.004 7.805", "Ga 4.025 4.012 7.805", "Ga 4.025 0.004 7.800", "Ga 0.017 4.012 7.800", "As 2.023 0.005 9.224", "As 6.031 4.013 9.225", "As 6.029 0.005 9.225", "As 2.021 4.013 9.225", "Ga 2.026 2.009 10.645", "Ga 6.034 6.017 10.647", "Ga 2.026 6.017 10.646", "Ga 6.034 2.009 10.646", "As 4.031 2.010 12.067", "As 0.024 6.018 12.070", "As 4.031 6.017 12.068", "As 0.024 2.010 12.068", "Ga 0.028 0.007 13.491", "Ga 4.034 4.013 13.489", "Ga 4.034 0.007 13.489", "Ga 0.028 4.013 13.490", "As 2.033 0.008 14.913", "As 6.039 4.014 14.910", "As 6.039 0.008 14.911", "As 2.033 4.013 14.913", "Ga 2.038 2.011 16.338", "Ga 6.042 6.018 16.330", "Ga 2.037 6.018 16.332", "Ga 6.042 2.012 16.333", "As 4.044 2.013 17.762", "As 0.032 6.017 17.750", "As 4.042 6.020 17.754", "As 0.031 2.013 17.755", "Ga 0.034 0.006 19.169", "Ga 4.046 4.021 19.181", "Ga 4.049 0.004 19.181", "Ga 0.035 4.018 19.176", "As 2.036 0.008 20.588", "As 6.051 4.022 20.605", "As 6.057 -0.003 20.605", "As 2.039 4.024 20.597", "Ga 2.038 2.012 22.003", "Ga 6.072 6.016 22.049", "Ga 2.035 6.029 22.021", "Ga 6.051 2.010 22.010", "As 4.041 2.000 23.416", "As 0.063 6.019 23.491", "As 4.041 6.027 23.437", "As 0.040 2.021 23.432", "Ga 0.052 0.053 24.881", "Ga 4.028 4.004 24.820", "Ga 4.034 0.015 24.862", "Ga 0.086 3.980 24.908", "As 2.051 0.024 26.317", "As 6.017 4.043 26.238", "As 6.038 0.045 26.284", "As 2.110 3.911 26.338", "Ga 2.206 1.929 27.897", "Ga 6.013 6.036 27.665", "Ga 2.030 5.979 27.633", "Ga 6.077 2.070 27.670", "O 3.637 1.770 29.241", "As 0.011 5.902 29.037", "As 4.000 6.092 29.051", "As 0.043 2.105 29.077", "In -0.079 -0.015 30.542", "In 3.977 3.730 30.298", "Ga 3.855 0.179 30.394", "Ga -0.014 4.009 30.591", "As 2.022 0.013 32.029", "As 5.987 3.961 31.971", "As 5.792 0.055 31.962", "As 1.976 3.970 31.993", "Ga 1.958 2.003 33.449", "Ga 5.885 6.018 33.343", "Ga 1.999 5.992 33.397", "Ga 5.963 2.000 33.441", "As 3.963 1.919 34.860", "As -0.073 5.910 34.745", "As 3.959 6.089 34.852", "As -0.049 2.076 34.848", "In -0.044 -0.046 36.326", "In 3.964 4.004 36.378", "Ga 3.967 -0.002 36.384", "Ga -0.058 4.022 36.346", "As 2.024 -0.012 37.887", "As 6.049 4.010 37.900", "As 5.907 -0.011 37.892", "As 1.869 4.014 37.887", "Ga 1.952 2.001 39.298", "Ga 5.974 6.009 39.319", "Ga 1.961 6.008 39.315", "Ga 5.980 1.997 39.306", "As 3.966 1.921 40.713", "As -0.037 5.931 40.737", "As 3.968 6.085 40.731", "As -0.037 2.079 40.733", "In -0.031 -0.001 42.266", "In 3.976 3.998 42.255", "Ga 3.973 0.000 42.257", "Ga -0.032 4.004 42.265", "As 2.053 0.000 43.795", "As 6.055 4.004 43.793", "As 5.900 0.000 43.792", "As 1.898 4.004 43.793", "Ga 1.978 2.003 45.214", "Ga 5.982 6.010 45.209", "Ga 1.979 6.009 45.211", "Ga 5.984 2.002 45.213", "As 3.983 1.927 46.633", "As -0.025 5.934 46.627", "As 3.983 6.086 46.631", "As -0.025 2.078 46.631", "In -0.018 -0.002 48.165", "In 3.990 4.007 48.167", "Ga 3.988 -0.001 48.160", "Ga -0.019 4.007 48.158", "As 2.067 0.000 49.695", "As 6.075 4.008 49.696", "As 5.914 0.000 49.695", "As 1.905 4.008 49.694", "Ga 1.991 2.004 51.112", "Ga 5.999 6.012 51.113", "Ga 1.991 6.011 51.113", "Ga 5.999 2.003 51.113", "As 3.996 1.940 52.531", "As -0.011 5.948 52.532", "As 3.996 6.076 52.532", "As -0.011 2.069 52.532", "In -0.004 0.001 54.092", "In 4.003 4.008 54.091", "Ga 4.002 0.001 54.038", "Ga -0.005 4.008 54.038", "As 2.104 0.002 55.595", "As 6.111 4.009 55.595", "As 5.903 0.002 55.594", "As 1.896 4.009 55.594", "Ga 2.005 2.006 57.009", "Ga 6.012 6.013 57.009", "Ga 2.005 6.013 57.009", "Ga 6.012 2.005 57.009"]}, "notes_on_the_results": {"warnings": ["At the interface, the lowest site is a distorted one only at the higher density, and the lower density's values take an undistorted one.", "Inside In₀.₂₅Ga₀.₇₅As, the lowest site is a distorted one only at the higher density, and the lower density's values take an undistorted one."]}, "run_times": ["r²SCAN relaxation in our DFT code, 28 runs (160 atoms): 259 to 1,240 s each on 16 vCPUs (AMD EPYC, Intel Xeon).", "search of the dopant's sites with the learned potential PET-MAD (160 atoms): 209 s on 16 vCPUs (AMD EPYC).", "r²SCAN single point in our DFT code, 23 runs (160 atoms): 198 to 521 s each on 32 vCPUs (AMD EPYC).", "HSE06 single point in our DFT code, 10 runs (160 atoms): 166 to 281 s each on 32 vCPUs (AMD EPYC).", "r²SCAN single point in our DFT code, 10 runs (160 atoms): 85 to 114 s each on 16 vCPUs (AMD EPYC).", "HSE06 single point in our DFT code, 3 runs (160 atoms): 3,361 to 14,949 s each on 60 vCPUs (AMD EPYC, Intel Xeon).", "r²SCAN relaxation in our DFT code, 6 runs (320 atoms): 176 to 932 s each on 32 vCPUs (AMD EPYC).", "r²SCAN single point in our DFT code, 6 runs (320 atoms): 542 to 1,363 s each on 60 vCPUs (AMD EPYC, Intel Xeon).", "r²SCAN band edges of a bulk crystal in our DFT code, 4 runs (2 to 8 atoms): 2 to 16 s each on 16 vCPUs (AMD EPYC).", "HSE06 band edges of a bulk crystal in our DFT code, 2 runs (2 to 8 atoms): 8 to 35 s each on 16 vCPUs (AMD EPYC)."]}